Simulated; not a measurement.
{"formula": "Y2Rh12Ge7", "space_group": "P-6", "property": "Bader charges", "method": {"name": "r²SCAN, with Bader's analysis of the density", "program": "our DFT code", "known_error": "In our tests on over 100 crystals, our DFT code's and VASP's mean charges of an element differed by 0.01 e in the median, and by about 0.3 e at most, in perchlorates, where our DFT code's match a calculation with all the electrons."}, "notes": ["Sites are numbered by element in the order of the structure's list, and are given only where an element's atoms differ by 0.05 e or more.", "A Bader charge is not an oxidation state: in a salt it's usually smaller, and in an alloy it also counts how the atoms share the space.", "Our own script averages the atoms' charges, and gives any maximum of the density on a bond between two like atoms of a non-metal or metalloid to those atoms.", "Electrons between the atoms, as in an electride, count as an atom's unless the density has a maximum there."], "values": {"mean_charges_e": {"Y": 1.81, "Rh": -0.46, "Ge": 0.27}, "charges_of_unlike_sites_e": {"Rh1": -0.58, "Rh2": -0.46, "Rh3": -0.57, "Rh4": -0.23, "Ge1": 0.39, "Ge2": 0.25, "Ge3": 0.25}, "mean_basin_volumes_Å3": {"Y": 14.8, "Rh": 17.0, "Ge": 13.4}}, "structure": {"cell": {"a": 9.866, "c": 3.88}, "sites": [["Y", "1a", 0, 0, 0], ["Y", "1d", "1/3", "2/3", 0.5], ["Rh", "3j", 0.111, 0.397, 0], ["Rh", "3j", 0.3911, 0.2089, 0], ["Rh", "3k", 0.0488, 0.7736, 0.5], ["Rh", "3k", 0.5326, 0.0897, 0.5], ["Ge", "1e", "2/3", "1/3", 0], ["Ge", "3j", 0.0678, 0.6188, 0], ["Ge", "3k", 0.2628, 0.0418, 0.5]], "relaxed_in": "r²SCAN", "starting_structure": "a calculated one from the Alexandria database"}, "ground_state": {"method": "r²SCAN", "program": "our DFT code", "energy_above_hull_meV_per_atom": 0, "magnetic_order": "none"}, "run_times": {"this_property": ["Our DFT code, r²SCAN single point with Bader charges (21 atoms, 325 k-points): 37 s on 16 vCPUs (Intel Xeon)."]}}